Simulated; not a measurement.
{"formula": "Tb2Cu(SO4)2(OH)4", "space_group": "P2_1/c", "property": "magnetic ordering temperature, exchange couplings and magnons", "method": {"name": "r²SCAN+U (U = 3 eV on Cu) fit to collinear orders' energies, with a classical Monte Carlo", "program": "Our DFT code and UppASD 6.0.2", "known_error": "Our tests had too few crystals with such spins to give its error."}, "notes": ["These values belong to the calculated collinear order, which may well not be the real one, and another order would have others.", "The couplings are from the energies of collinear orders, with the relaxed crystal held. 13 runs were made, in cells of up to 84 atoms. The k-meshes have 12 to 24 points.", "Without a U, this fit gave KCuF₃ five times its measured temperature, so with spins on Cu its temperatures may be far too high.", "The Curie–Weiss temperature is much rougher than an ordering temperature, and can have the wrong sign where couplings compete.", "A coupling's neighbours are the number of such pairs that an atom of its first site has, on average.", "With the same couplings, quantum spins S would have mean-field and Curie–Weiss temperatures (S + 1)/S times as large as these classical ones.", "With a U the couplings and magnons may still be too strong. Classical spins order too low, which can hide that in the temperature.", "The remaining notes are on the crystal's structure and ground state.", "Tb is calculated as trivalent, with its 4f electrons held in the core, so their moment and levels are left out. Its PAW file is pslibrary's, regenerated with an added f projector that was set by agreement with VASP.", "Tb's filled 4f level can really lie above the anions' bands, and narrow the gap greatly.", "In our tests on ten oxides and oxychlorides of divalent Cu, the gap in r²SCAN with a U missed measured ones by 0.4 eV on average, and was from 1.0 too narrow to 0.4 too wide.", "r²SCAN+U can choose the wrong magnetic order, or give one to a crystal that really has none."], "caution": "Some of these results are doubtful; see the notes after them.", "structure": {"cell": {"a": 6.273, "b": 6.671, "c": 10.724, "beta": 98.17}, "sites": [["Tb", "4e", 0.0763, 0.0074, 0.3188], ["Cu", "2a", 0, 0, 0], ["H", "4e", 0.2497, 0.7139, 0.6238], ["H", "4e", 0.2736, 0.6207, 0.3868], ["S", "4e", 0.361, 0.1701, 0.629], ["O", "4e", 0.1046, 0.6826, 0.6376], ["O", "4e", 0.1219, 0.6573, 0.373], ["O", "4e", 0.1958, 0.0575, 0.5404], ["O", "4e", 0.2505, 0.1937, 0.744], ["O", "4e", 0.4102, 0.1387, 0.076], ["O", "4e", 0.449, 0.5426, 0.8391]], "relaxed_in": "r²SCAN+U (U = 3 eV on Cu)", "starting_structure": "a measured one from the Crystallography Open Database"}, "values": {"neel_temperature_without_4f_moments_K": 7.7, "mean_field_temperature_without_4f_moments_K": 16, "curie_weiss_temperature_without_4f_moments_K": -19, "model_keeps_the_order": null, "magnon_bandwidth_meV": null, "mean_spins_with_what_they_induce_μB": {"Cu": 1.0}, "chief_couplings": [{"pair": "Cu–Cu", "distance_Å": 6.31, "neighbours": 4, "spins": "opposed", "J_meV": -1.14}, {"pair": "Cu–Cu", "distance_Å": 6.67, "neighbours": 2, "spins": "parallel", "J_meV": -0.18}, {"pair": "Cu–Cu", "distance_Å": 9.16, "neighbours": 2, "spins": "parallel", "J_meV": -0.01}]}, "ground_state": {"method": "r²SCAN+U", "program": "our DFT code", "energy_above_hull_meV_per_atom": 0, "magnetic_order_without_4f_moments": "antiferromagnetic"}, "notes_on_the_results": {"notes": ["They are fitted to E = −Σ J e·e over pairs of unit vectors, so a positive J favours parallel spins. There are 5 couplings, out to 9.2 Å, which take in those of longer bonds. Of the couplings, 2 are too small to tell from none, and taken as none. The fit has no separate term for one bond within that reach, at 9.16 Å, so its coupling is either missing or taken in by others. The fit misses the energies by 0.01 meV per spin, where those energies span 4.6 meV per spin. The 4f spins of Tb are left out, since those electrons are held in the core. So these results are for the other spins alone. In the real crystal the 4f spins couple to those, which can change the order, its temperature and its magnons, most where the other spins' own couplings are weak.", "All of one atom's couplings add up to: Cu +4.19 meV. In such a sum each counts as positive where it favours this order. In the model, parallel spins lie 4.6 meV per spin above this order, with the structure held.", "Cooled in UppASD, the model ends in another collinear order, 0.02 meV per spin below this order. That gain is 0.8% of the cooled state's energy. In that state the Cu–Cu pairs at 9.16 Å that are parallel in this order have a mean cosine of −1.00. The gain is under twice what the fit misses its own energies by, so it doesn't show which state is really lower.", "In a classical Monte Carlo (UppASD) the cooled state orders at 7.7 K, against 16 K in mean field. That state isn't the collinear order that was calculated, but is nearly level with it and has no net moment either, so its temperatures are taken for the crystal's. In one direction its order has next to no stiffness, since its layers or chains are hardly coupled or since couplings cancel, and a lone layer or chain of such spins never quite orders. So the Monte Carlo's figure is only an estimate: the temperature at which the order spreads across the finite sample that was simulated, or across one of its layers. Whether and where the real crystal orders would depend on its anisotropy and on quantum fluctuations, which are left out."]}, "run_times": {"this_property": ["Our DFT code, r²SCAN+U single point, 13 runs (spin-polarised): from 21 s (42 atoms, 24 k-points) to 43 s (84 atoms, 12 k-points) on 16 vCPUs (AMD EPYC), summing to 6.6 min.", "UppASD, classical Heisenberg Monte Carlo temperature scan with the model's ground state (2 spins and 8 couplings per cell, supercells of some thousands of spins): 43 s on 16 vCPUs (AMD EPYC).", "Together these used 2.0 vCPU-hours."]}}